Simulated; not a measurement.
{"formula": "TlCo(SO4)2", "space_group": "C2/m", "property": "magnetic ground state among collinear orders", "method": {"name": "r²SCAN+U (U = 2.3 eV on Co)", "program": "dft", "known_error": "On oxides and halides with a U in our tests, it told rightly whether a magnet has a net moment or is an antiferromagnet in 158 of 184, missed measured ordered moments by 0.3 μB on average, and gave an order to 10 of 11 that really have none. Its competing phases and elements may have used any of our builds. Put on one zero, their energies agreed within 0.13 meV per atom in nine of ten, but about one magnetic run in fifty ended in another state."}, "notes": ["The moments are spins alone, and a site's is that within a sphere whose radius is about 0.4 of its atom's shortest bond.", "A label such as O1 counts that element's sites, in the structure's order.", "The values with spin–orbit coupling rest on a further run, with no atom moved and the spins started along c. All the others leave it out.", "In our tests on oxides, the gap in r²SCAN with a U missed measured ones by 0.5 eV on average, and was about as often too wide as too narrow."], "caution": "Some of these results are doubtful; see the notes after them.", "values": {"magnetic_order": "antiferromagnetic", "kind_of_order_is_decided_in_this_method": false, "net_moment_μB_per_formula_unit": 0.0, "site_moments_μB": {"Co": [3.06, -3.06], "O1": [0.07, -0.07], "O3": [0.08, -0.08]}, "with_spin_orbit": {"sizes_of_spin_moments_μB": {"Co": 3.05}}, "without_it_on_the_same_k_points": {"sizes_of_spin_moments_μB": {"Co": 3.06}}, "list_of_orders": [{"order": "the ground state's order (spins opposed in half of the Co–Co pairs at 4.82 Å and none at 8.14 Å)", "energy_meV_per_magnetic_atom": -15.3}, {"order": "spins opposed in half of the Co–Co pairs at 4.82 Å and all at 8.14 Å", "energy_meV_per_magnetic_atom": -15.2}, {"order": "spins opposed in all of the Co–Co pairs at 4.82 Å and none at 8.14 Å", "energy_meV_per_magnetic_atom": -8.3}, {"order": "spins opposed in all of the Co–Co pairs at 4.82 Å and all at 8.14 Å", "energy_meV_per_magnetic_atom": -8.2}, {"order": "parallel spins", "energy_meV_per_magnetic_atom": 0}]}, "structure": {"cell": {"a": 8.111, "b": 5.189, "c": 8.137, "beta": 96.26}, "sites": [["Tl", "2a", 0, 0, 0], ["Co", "2c", 0, 0, 0.5], ["S", "4i", 0.3758, 0, 0.6886], ["O", "4i", 0.2436, 0, 0.549], ["O", "4i", 0.3174, 0, 0.8508], ["O", "8j", 0.0173, 0.2678, 0.3273]], "relaxed_in": "r²SCAN+U (U = 2.3 eV on Co)", "starting_structure": "a calculated one from the Alexandria database"}, "ground_state": {"method": "r²SCAN+U", "program": "dft", "energy_above_hull_meV_per_atom": 39}, "notes_on_the_results": {"notes": ["By their coarse meshes of k-points, the list's energies can be several meV off.", "Spins are opposed in half of the Co–Co pairs at 4.81 Å and in all at 5.19 Å. The spins form alternating (110) layers, 4.4 Å apart.", "This is the lowest state found from seven collinear starts. The list's distances and energies, per Co, are from rougher runs with fewer k-points, on the structure relaxed from parallel spins. With the two compared states relaxed and with the full k-points, this state lies 15.8 meV per Co below parallel spins. The list leaves out further states, from −0.1 up.", "In its magnetic order, a distortion shifts atoms by up to 0.01 Å, which is averaged out in the structure that is given.", "The electrons with a U may settle in several states, and this is the lowest that a search found in this cell."]}}